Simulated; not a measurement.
{"series": "on hydroxylated α-Al₂O₃(0001), with 15.3 bridging OH per nm²: M(NMe₂)₃ binds at O–H and loses NMe₂ as HNMe₂", "what_changes": "the central atom M", "about": "These values are gathered from the members' own records, and the series may have further members that aren't given here. A pair of members is compared in the methods that have both. The methods disagree on it if two put it in opposite orders, each by more than any stated margin, and it's otherwise too close to tell if one is within that margin. Signs are counted likewise. A percentage is null where the mean size is within the margin. Agreement between methods doesn't show that they're right.", "quantities": [{"quantity": "the barrier from the lowest earlier minimum on the surface to the saddle, in eV", "methods_and_checks": ["Plane-wave PAW DFT on slabs in VASP 6.6.1, with no zero-point terms. A learned potential proposed the structures, r²SCAN+rVV10 converged them, and any other method is a single point on those. This sort of step missed our check against measurements. Against 4 measured apparent activation energies, of silanes with silica's OH and of water with Al–CH₃, with zero-point terms added, r²SCAN+rVV10 was off by 0.27 eV on average (31% of their mean size), and too low in 2. On the same structures the error was 0.26 eV (30%) in HSE06-D3(BJ), 0.28 eV (33%) in rev-vdW-DF2, 0.48 eV (56%) in RPBE. Of 5 differences over 0.3 eV between those cases, r²SCAN+rVV10 had the right sign in 3, and was off by 0.45 eV (55%) on average. One reference was measured in supercritical CO₂, and one is our slope through two measured rates. No barrier of a metal precursor, or on a nitride, was checked. As a rough test of energies, one molecule's ligand exchanges in r²SCAN+rVV10 released this share of a whole cycle's measured heat, which includes the film's condensation: 72% for Al₂O₃. These checks, and any counts of repeated searches, are from calculations in our DFT code, another code. On our DFT code's structures for 81 cases, VASP's barriers and energies differed from that code's by a mean 0.016 eV in r²SCAN+rVV10 (1.4% of their mean size), by 0.009 eV or less in HSE06-D3(BJ) and RPBE (under 1%), and by 0.031 eV in rev-vdW-DF2 (3%). In the 38 quickest of 64 cases that were repeated whole, r²SCAN+rVV10's values differed by a median 0.013 eV (1%). But three of those searches ended with another path or site, and had values up to fourfold, or 1.5 eV, apart. RPBE has no dispersion term, so can put a state that dispersion binds, as it does a large adsorbed molecule, far too high. The methods' agreement is therefore also counted without it."], "members": [{"member": "Al (monomer)", "note": "No path was found."}, {"member": "As", "note": "Its own record lists a doubt.", "r²SCAN+rVV10": 1.27, "HSE06-D3(BJ)": 1.31, "rev-vdW-DF2": 1.13, "RPBE": 1.69}, {"member": "B", "r²SCAN+rVV10": 1.9, "HSE06-D3(BJ)": 2.01, "rev-vdW-DF2": 1.8, "RPBE": 2.54}, {"member": "Ga (monomer)", "note": "Its own record lists a doubt.", "r²SCAN+rVV10": 0.56, "HSE06-D3(BJ)": 0.66, "rev-vdW-DF2": 0.6, "RPBE": 0.64}, {"member": "In (monomer)", "note": "Its own record lists a doubt.", "r²SCAN+rVV10": 0.41, "HSE06-D3(BJ)": 0.51, "rev-vdW-DF2": 0.49, "RPBE": 0.77}, {"member": "P", "note": "Its own record lists a doubt.", "r²SCAN+rVV10": 2.23, "HSE06-D3(BJ)": 2.45, "rev-vdW-DF2": 2.07, "RPBE": 2.95}], "agreement": {"margin": 0.03, "all methods but RPBE": {"on_each_member's_sign": {"agree": 5, "disagree": 0}, "on_each_pair's_order": {"agree": 10, "disagree": 0}}, "all methods": {"on_each_member's_sign": {"agree": 5, "disagree": 0}, "on_each_pair's_order": {"agree": 9, "disagree": 1}}, "HSE06-D3(BJ) against r²SCAN+rVV10": {"on_each_member's_sign": {"agree": 5, "disagree": 0}, "on_each_pair's_order": {"agree": 10, "disagree": 0}, "mean_difference": 0.114, "mean_absolute_difference_as_percent_of_the_mean_size": 8.9, "mean_absolute_difference_in_changes_between_members_as_percent_of_their_mean_size": 7.4}, "rev-vdW-DF2 against r²SCAN+rVV10": {"on_each_member's_sign": {"agree": 5, "disagree": 0}, "on_each_pair's_order": {"agree": 10, "disagree": 0}, "mean_difference": -0.056, "mean_absolute_difference_as_percent_of_the_mean_size": 8.2, "mean_absolute_difference_in_changes_between_members_as_percent_of_their_mean_size": 13.3}, "RPBE against r²SCAN+rVV10": {"on_each_member's_sign": {"agree": 5, "disagree": 0}, "on_each_pair's_order": {"agree": 9, "disagree": 1}, "mean_difference": 0.444, "mean_absolute_difference_as_percent_of_the_mean_size": 34.9, "mean_absolute_difference_in_changes_between_members_as_percent_of_their_mean_size": 31.3}}}, {"quantity": "the largest rise on the whole way from the reactants to the products, any desorption included, in eV", "methods_and_checks": ["Plane-wave PAW DFT on slabs in VASP 6.6.1, with no zero-point terms. A learned potential proposed the structures, r²SCAN+rVV10 converged them, and any other method is a single point on those. This sort of step missed our check against measurements. Against 4 measured apparent activation energies, of silanes with silica's OH and of water with Al–CH₃, with zero-point terms added, r²SCAN+rVV10 was off by 0.27 eV on average (31% of their mean size), and too low in 2. On the same structures the error was 0.26 eV (30%) in HSE06-D3(BJ), 0.28 eV (33%) in rev-vdW-DF2, 0.48 eV (56%) in RPBE. Of 5 differences over 0.3 eV between those cases, r²SCAN+rVV10 had the right sign in 3, and was off by 0.45 eV (55%) on average. One reference was measured in supercritical CO₂, and one is our slope through two measured rates. No barrier of a metal precursor, or on a nitride, was checked. As a rough test of energies, one molecule's ligand exchanges in r²SCAN+rVV10 released this share of a whole cycle's measured heat, which includes the film's condensation: 72% for Al₂O₃. These checks, and any counts of repeated searches, are from calculations in our DFT code, another code. On our DFT code's structures for 81 cases, VASP's barriers and energies differed from that code's by a mean 0.016 eV in r²SCAN+rVV10 (1.4% of their mean size), by 0.009 eV or less in HSE06-D3(BJ) and RPBE (under 1%), and by 0.031 eV in rev-vdW-DF2 (3%). In the 38 quickest of 64 cases that were repeated whole, r²SCAN+rVV10's values differed by a median 0.013 eV (1%). But three of those searches ended with another path or site, and had values up to fourfold, or 1.5 eV, apart. RPBE has no dispersion term, so can put a state that dispersion binds, as it does a large adsorbed molecule, far too high. The methods' agreement is therefore also counted without it."], "members": [{"member": "Al (monomer)", "note": "No path was found."}, {"member": "As", "note": "Its own record lists a doubt.", "r²SCAN+rVV10": 1.27, "HSE06-D3(BJ)": 1.31, "rev-vdW-DF2": 1.13, "RPBE": 2.14}, {"member": "B", "r²SCAN+rVV10": 1.9, "HSE06-D3(BJ)": 2.01, "rev-vdW-DF2": 1.8, "RPBE": 3.19}, {"member": "Ga (monomer)", "note": "Other bonds changed too, so its value isn't this step's."}, {"member": "In (monomer)", "note": "Its own record lists a doubt.", "r²SCAN+rVV10": 1.01, "HSE06-D3(BJ)": 0.91, "rev-vdW-DF2": 0.91, "RPBE": 0.77}, {"member": "P", "note": "Its own record lists a doubt.", "r²SCAN+rVV10": 2.23, "HSE06-D3(BJ)": 2.45, "rev-vdW-DF2": 2.07, "RPBE": 3.2}], "agreement": {"margin": 0.03, "all methods but RPBE": {"on_each_member's_sign": {"agree": 4, "disagree": 0}, "on_each_pair's_order": {"agree": 6, "disagree": 0}}, "all methods": {"on_each_member's_sign": {"agree": 4, "disagree": 0}, "on_each_pair's_order": {"agree": 5, "disagree": 0, "too_close_to_tell": 1}}, "HSE06-D3(BJ) against r²SCAN+rVV10": {"on_each_member's_sign": {"agree": 4, "disagree": 0}, "on_each_pair's_order": {"agree": 6, "disagree": 0}, "mean_difference": 0.0675, "mean_absolute_difference_as_percent_of_the_mean_size": 7.3, "mean_absolute_difference_in_changes_between_members_as_percent_of_their_mean_size": 24.0}, "rev-vdW-DF2 against r²SCAN+rVV10": {"on_each_member's_sign": {"agree": 4, "disagree": 0}, "on_each_pair's_order": {"agree": 6, "disagree": 0}, "mean_difference": -0.125, "mean_absolute_difference_as_percent_of_the_mean_size": 7.8, "mean_absolute_difference_in_changes_between_members_as_percent_of_their_mean_size": 5.1}, "RPBE against r²SCAN+rVV10": {"on_each_member's_sign": {"agree": 4, "disagree": 0}, "on_each_pair's_order": {"agree": 5, "disagree": 0, "too_close_to_tell": 1}, "mean_difference": 0.723, "mean_absolute_difference_as_percent_of_the_mean_size": 52.6, "mean_absolute_difference_in_changes_between_members_as_percent_of_their_mean_size": 109.3}}}, {"quantity": "the saddle's energy from the gas, in eV", "methods_and_checks": ["Plane-wave PAW DFT on slabs in VASP 6.6.1, with no zero-point terms. A learned potential proposed the structures, r²SCAN+rVV10 converged them, and any other method is a single point on those. This sort of step missed our check against measurements. Against 4 measured apparent activation energies, of silanes with silica's OH and of water with Al–CH₃, with zero-point terms added, r²SCAN+rVV10 was off by 0.27 eV on average (31% of their mean size), and too low in 2. On the same structures the error was 0.26 eV (30%) in HSE06-D3(BJ), 0.28 eV (33%) in rev-vdW-DF2, 0.48 eV (56%) in RPBE. Of 5 differences over 0.3 eV between those cases, r²SCAN+rVV10 had the right sign in 3, and was off by 0.45 eV (55%) on average. One reference was measured in supercritical CO₂, and one is our slope through two measured rates. No barrier of a metal precursor, or on a nitride, was checked. As a rough test of energies, one molecule's ligand exchanges in r²SCAN+rVV10 released this share of a whole cycle's measured heat, which includes the film's condensation: 72% for Al₂O₃. These checks, and any counts of repeated searches, are from calculations in our DFT code, another code. On our DFT code's structures for 81 cases, VASP's barriers and energies differed from that code's by a mean 0.016 eV in r²SCAN+rVV10 (1.4% of their mean size), by 0.009 eV or less in HSE06-D3(BJ) and RPBE (under 1%), and by 0.031 eV in rev-vdW-DF2 (3%). In the 38 quickest of 64 cases that were repeated whole, r²SCAN+rVV10's values differed by a median 0.013 eV (1%). But three of those searches ended with another path or site, and had values up to fourfold, or 1.5 eV, apart. RPBE has no dispersion term, so can put a state that dispersion binds, as it does a large adsorbed molecule, far too high. The methods' agreement is therefore also counted without it."], "members": [{"member": "Al (monomer)", "note": "No path was found."}, {"member": "As", "note": "Its own record lists a doubt.", "r²SCAN+rVV10": 0.41, "HSE06-D3(BJ)": 0.4, "rev-vdW-DF2": 0.39, "RPBE": 2.09}, {"member": "B", "r²SCAN+rVV10": 1.08, "HSE06-D3(BJ)": 1.15, "rev-vdW-DF2": 1.11, "RPBE": 3.19}, {"member": "Ga (monomer)", "note": "Its own record lists a doubt.", "r²SCAN+rVV10": -1.16, "HSE06-D3(BJ)": -1.12, "rev-vdW-DF2": -0.95, "RPBE": 1.19}, {"member": "In (monomer)", "note": "Its own record lists a doubt.", "r²SCAN+rVV10": -2.02, "HSE06-D3(BJ)": -2.04, "rev-vdW-DF2": -1.75, "RPBE": 0.59}, {"member": "P", "note": "Its own record lists a doubt.", "r²SCAN+rVV10": 1.39, "HSE06-D3(BJ)": 1.48, "rev-vdW-DF2": 1.31, "RPBE": 3.2}], "agreement": {"margin": 0.03, "all methods but RPBE": {"on_each_member's_sign": {"agree": 5, "disagree": 0}, "on_each_pair's_order": {"agree": 10, "disagree": 0}}, "all methods": {"on_each_member's_sign": {"agree": 3, "disagree": 2}, "on_each_pair's_order": {"agree": 9, "disagree": 0, "too_close_to_tell": 1}}, "HSE06-D3(BJ) against r²SCAN+rVV10": {"on_each_member's_sign": {"agree": 5, "disagree": 0}, "on_each_pair's_order": {"agree": 10, "disagree": 0}, "mean_difference": 0.034, "mean_absolute_difference_as_percent_of_the_mean_size": 3.8, "mean_absolute_difference_in_changes_between_members_as_percent_of_their_mean_size": 3.3}, "rev-vdW-DF2 against r²SCAN+rVV10": {"on_each_member's_sign": {"agree": 5, "disagree": 0}, "on_each_pair's_order": {"agree": 10, "disagree": 0}, "mean_difference": 0.082, "mean_absolute_difference_as_percent_of_the_mean_size": 10.1, "mean_absolute_difference_in_changes_between_members_as_percent_of_their_mean_size": 10.3}, "RPBE against r²SCAN+rVV10": {"on_each_member's_sign": {"agree": 3, "disagree": 2}, "on_each_pair's_order": {"agree": 9, "disagree": 0, "too_close_to_tell": 1}, "mean_difference": 2.11, "mean_absolute_difference_as_percent_of_the_mean_size": 174.3, "mean_absolute_difference_in_changes_between_members_as_percent_of_their_mean_size": 26.5}}}, {"quantity": "the adsorption energy, in eV", "methods_and_checks": ["Plane-wave PAW DFT on slabs in VASP 6.6.1, with no zero-point terms. A learned potential proposed the structures, r²SCAN+rVV10 converged them, and any other method is a single point on those. This sort of step missed our check against measurements. Against 4 measured apparent activation energies, of silanes with silica's OH and of water with Al–CH₃, with zero-point terms added, r²SCAN+rVV10 was off by 0.27 eV on average (31% of their mean size), and too low in 2. On the same structures the error was 0.26 eV (30%) in HSE06-D3(BJ), 0.28 eV (33%) in rev-vdW-DF2, 0.48 eV (56%) in RPBE. Of 5 differences over 0.3 eV between those cases, r²SCAN+rVV10 had the right sign in 3, and was off by 0.45 eV (55%) on average. One reference was measured in supercritical CO₂, and one is our slope through two measured rates. No barrier of a metal precursor, or on a nitride, was checked. As a rough test of energies, one molecule's ligand exchanges in r²SCAN+rVV10 released this share of a whole cycle's measured heat, which includes the film's condensation: 72% for Al₂O₃. These checks, and any counts of repeated searches, are from calculations in our DFT code, another code. On our DFT code's structures for 81 cases, VASP's barriers and energies differed from that code's by a mean 0.016 eV in r²SCAN+rVV10 (1.4% of their mean size), by 0.009 eV or less in HSE06-D3(BJ) and RPBE (under 1%), and by 0.031 eV in rev-vdW-DF2 (3%). In the 38 quickest of 64 cases that were repeated whole, r²SCAN+rVV10's values differed by a median 0.013 eV (1%). But three of those searches ended with another path or site, and had values up to fourfold, or 1.5 eV, apart. RPBE has no dispersion term, so can put a state that dispersion binds, as it does a large adsorbed molecule, far too high. The methods' agreement is therefore also counted without it."], "members": [{"member": "Al (monomer)", "r²SCAN+rVV10": -1.96, "HSE06-D3(BJ)": -2.03, "rev-vdW-DF2": -1.77, "RPBE": 0.31}, {"member": "As", "note": "Its own record lists a doubt.", "r²SCAN+rVV10": -0.86, "HSE06-D3(BJ)": -0.91, "rev-vdW-DF2": -0.74, "RPBE": 0.4}, {"member": "B", "r²SCAN+rVV10": -0.82, "HSE06-D3(BJ)": -0.86, "rev-vdW-DF2": -0.69, "RPBE": 0.65}, {"member": "Ga (monomer)", "note": "Its own record lists a doubt.", "r²SCAN+rVV10": -1.72, "HSE06-D3(BJ)": -1.78, "rev-vdW-DF2": -1.55, "RPBE": 0.55}, {"member": "In (monomer)", "note": "Its own record lists a doubt.", "r²SCAN+rVV10": -2.43, "HSE06-D3(BJ)": -2.55, "rev-vdW-DF2": -2.25, "RPBE": -0.17}, {"member": "P", "note": "Its own record lists a doubt.", "r²SCAN+rVV10": -0.84, "HSE06-D3(BJ)": -0.97, "rev-vdW-DF2": -0.76, "RPBE": 0.26}], "agreement": {"margin": 0.03, "all methods but RPBE": {"on_each_member's_sign": {"agree": 6, "disagree": 0}, "on_each_pair's_order": {"agree": 13, "disagree": 0, "too_close_to_tell": 2}}, "all methods": {"on_each_member's_sign": {"agree": 1, "disagree": 5}, "on_each_pair's_order": {"agree": 10, "disagree": 3, "too_close_to_tell": 2}}, "HSE06-D3(BJ) against r²SCAN+rVV10": {"on_each_member's_sign": {"agree": 6, "disagree": 0}, "on_each_pair's_order": {"agree": 13, "disagree": 0, "too_close_to_tell": 2}, "mean_difference": -0.0783, "mean_absolute_difference_as_percent_of_the_mean_size": 5.4, "mean_absolute_difference_in_changes_between_members_as_percent_of_their_mean_size": 5.5}, "rev-vdW-DF2 against r²SCAN+rVV10": {"on_each_member's_sign": {"agree": 6, "disagree": 0}, "on_each_pair's_order": {"agree": 13, "disagree": 0, "too_close_to_tell": 2}, "mean_difference": 0.145, "mean_absolute_difference_as_percent_of_the_mean_size": 10.1, "mean_absolute_difference_in_changes_between_members_as_percent_of_their_mean_size": 6.3}, "RPBE against r²SCAN+rVV10": {"on_each_member's_sign": {"agree": 1, "disagree": 5}, "on_each_pair's_order": {"agree": 10, "disagree": 3, "too_close_to_tell": 2}, "mean_difference": 1.77, "mean_absolute_difference_as_percent_of_the_mean_size": 123.2, "mean_absolute_difference_in_changes_between_members_as_percent_of_their_mean_size": 78.8}}}, {"quantity": "the reaction energy, in eV", "methods_and_checks": ["Plane-wave PAW DFT on slabs in VASP 6.6.1, with no zero-point terms. A learned potential proposed the structures, r²SCAN+rVV10 converged them, and any other method is a single point on those. This sort of step missed our check against measurements. Against 4 measured apparent activation energies, of silanes with silica's OH and of water with Al–CH₃, with zero-point terms added, r²SCAN+rVV10 was off by 0.27 eV on average (31% of their mean size), and too low in 2. On the same structures the error was 0.26 eV (30%) in HSE06-D3(BJ), 0.28 eV (33%) in rev-vdW-DF2, 0.48 eV (56%) in RPBE. Of 5 differences over 0.3 eV between those cases, r²SCAN+rVV10 had the right sign in 3, and was off by 0.45 eV (55%) on average. One reference was measured in supercritical CO₂, and one is our slope through two measured rates. No barrier of a metal precursor, or on a nitride, was checked. As a rough test of energies, one molecule's ligand exchanges in r²SCAN+rVV10 released this share of a whole cycle's measured heat, which includes the film's condensation: 72% for Al₂O₃. These checks, and any counts of repeated searches, are from calculations in our DFT code, another code. On our DFT code's structures for 81 cases, VASP's barriers and energies differed from that code's by a mean 0.016 eV in r²SCAN+rVV10 (1.4% of their mean size), by 0.009 eV or less in HSE06-D3(BJ) and RPBE (under 1%), and by 0.031 eV in rev-vdW-DF2 (3%). In the 38 quickest of 64 cases that were repeated whole, r²SCAN+rVV10's values differed by a median 0.013 eV (1%). But three of those searches ended with another path or site, and had values up to fourfold, or 1.5 eV, apart. RPBE has no dispersion term, so can put a state that dispersion binds, as it does a large adsorbed molecule, far too high. The methods' agreement is therefore also counted without it."], "members": [{"member": "Al (monomer)", "r²SCAN+rVV10": -2.09, "HSE06-D3(BJ)": -2.26, "rev-vdW-DF2": -1.99, "RPBE": -0.99}, {"member": "As", "note": "Its own record lists a doubt.", "r²SCAN+rVV10": -0.66, "HSE06-D3(BJ)": -0.83, "rev-vdW-DF2": -0.62, "RPBE": 0.33}, {"member": "B", "r²SCAN+rVV10": 0.13, "HSE06-D3(BJ)": 0.06, "rev-vdW-DF2": 0.15, "RPBE": 1.01}, {"member": "Ga (monomer)", "note": "Its own record lists a doubt.", "r²SCAN+rVV10": -1.41, "HSE06-D3(BJ)": -1.54, "rev-vdW-DF2": -1.29, "RPBE": -0.33}, {"member": "In (monomer)", "note": "Its own record lists a doubt.", "r²SCAN+rVV10": -1.78, "HSE06-D3(BJ)": -1.92, "rev-vdW-DF2": -1.61, "RPBE": -0.6}, {"member": "P", "note": "Its own record lists a doubt.", "r²SCAN+rVV10": -0.48, "HSE06-D3(BJ)": -0.63, "rev-vdW-DF2": -0.41, "RPBE": 0.56}], "agreement": {"margin": 0.03, "all methods but RPBE": {"on_each_member's_sign": {"agree": 6, "disagree": 0}, "on_each_pair's_order": {"agree": 15, "disagree": 0}}, "all methods": {"on_each_member's_sign": {"agree": 4, "disagree": 2}, "on_each_pair's_order": {"agree": 15, "disagree": 0}}, "HSE06-D3(BJ) against r²SCAN+rVV10": {"on_each_member's_sign": {"agree": 6, "disagree": 0}, "on_each_pair's_order": {"agree": 15, "disagree": 0}, "mean_difference": -0.138, "mean_absolute_difference_as_percent_of_the_mean_size": 12.7, "mean_absolute_difference_in_changes_between_members_as_percent_of_their_mean_size": 4.0}, "rev-vdW-DF2 against r²SCAN+rVV10": {"on_each_member's_sign": {"agree": 6, "disagree": 0}, "on_each_pair's_order": {"agree": 15, "disagree": 0}, "mean_difference": 0.0867, "mean_absolute_difference_as_percent_of_the_mean_size": 7.9, "mean_absolute_difference_in_changes_between_members_as_percent_of_their_mean_size": 6.5}, "RPBE against r²SCAN+rVV10": {"on_each_member's_sign": {"agree": 4, "disagree": 2}, "on_each_pair's_order": {"agree": 15, "disagree": 0}, "mean_difference": 1.04, "mean_absolute_difference_as_percent_of_the_mean_size": 95.7, "mean_absolute_difference_in_changes_between_members_as_percent_of_their_mean_size": 11.9}}}]}